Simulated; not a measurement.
{"material": "LuSi on 4H-SiC(0001)", "family": "contacts to silicon carbide", "design": {"semiconductor": "4H-SiC", "face": "(0001)", "contact": "LuSi"}, "name": "LuSi on 4H-SiC(0001)", "semiconductor": "4H-SiC", "semiconductor_face": "(0001)", "contact": "LuSi", "contact_structure": "CrB type", "contact_space_group": "Cmcm", "spin": "none, so any magnetic order is left out", "terminating_element": null, "segregated_element": null, "method": "Periodic cells of alternating semiconductor and contact, each with two interfaces and its own orientation of the contact, which takes the strain. The learned potential PET-MAD chose each cell's endings and arrangement. Our DFT code then relaxed all but the semiconductor's middle in r²SCAN (PAW, 480 eV). A barrier joins r²SCAN's Fermi level to the bulk's HSE06 band edges through the electrostatic potential in that middle, with spin–orbit coupling in the valence edge. It is the named face's, and the interface energy is the mean of that face's and the opposite one's. The interface energy is against the bulk semiconductor and the strained contact, whose strain energy is the learned potential's, at the chemical potentials given, which are in the middle of any range that is left free, and against the pure element for any added atoms. That with no reservoir has each cell at the potentials that favour it least, of those that the two crystals allow. A relaxation has settled once its forces are under 0.12 eV/Å and the next step promises under 0.03 eV, or once they are under 0.35 eV/Å and two steps have gained under 0.03 eV.", "check_against_measurements": {"summary": "This method failed its comparison with measurements on such contacts. Against 8 published barriers of cleanly laid or reacted contacts on bare 6H-SiC, it was 0.39 eV off (root mean square), and 0.18 eV too high on average. Seven more, on oxygen-covered 3C-SiC, were 0.71 eV too low. Over all 15, the difference between two contacts was 0.51 eV off, which is worse than the 0.41 eV of predicting none, and had the right sign in only 12 of 23 pairs that differ by 0.2 eV or more. Most compounds, and interface energies, are unchecked. The calculated gaps are 0.11 to 0.14 eV under the measured ones in Hara's thesis (Kyoto University). So these values are this method's, and aren't known to be a real contact's.", "properties": {}}, "known_limit": "Where our DFT code holds a lanthanide's 4f shell in the core, it uses pslibrary's PAW files with an added f projector. That projector was set by agreement with VASP, so a repeat in VASP isn't wholly independent.", "notes": ["on this polar face the barrier is rough, as the potential's slope in the semiconductor's middle is followed in a straight line to the face", "the 4f electrons of Lu are held in the core, as for a trivalent atom", "every interface is clean and at 0 K; the search lets the outer 3 to 4 Å of each crystal mix, which for a reactive metal can take up most or all of the contact, as that may be only 11 Å thick", "the search is short and can miss the lowest arrangement, and the barriers have no image lowering or band bending", "the k-mesh is shifted to leave out the zone's centre, so states at a band's very edge aren't sampled; a negative barrier means that the Fermi level lies in the band, and its size is rough", "VASP supplied the band edges' small steps from the k-mesh to the true extrema, and the spin–orbit shift", "the search could add or remove outer atoms, so the element that meets the contact needn't be the one that usually ends this face"], "electron_barrier_eV": 1.16, "hole_barrier_eV": 1.98, "hse06_band_gap_eV": 3.14, "interface_energy_J_per_m2": 2.04, "interface_energy_with_no_reservoir_J_per_m2": 2.09, "values_are": "means over the cells", "cells_without_a_result": 0, "barrier_standard_error_eV": 0.14, "barrier_standard_error_is": "from the 0.27 eV by which such a contact's cells usually scatter", "chemical_potentials_against_the_elements_eV": {"Si": -0.36, "C": -0.36, "Lu": -1.39}, "cells": [{"contact_face": "(111)", "contact_strains_percent": [0.8, -4.2], "area_angstrom2": 57.4, "formula": "C63Lu20Si83", "electron_barrier_eV": 1.1, "hole_barrier_eV": 2.04, "interface_energy_J_per_m2": 1.97, "rough_electron_barrier_at_the_opposite_face_eV": 2.1, "k_mesh": [6, 4, 1], "largest_force_eV_per_angstrom": 0.108, "relaxation_settled": true, "thickest_mixed_layer_angstrom": 0.0, "contact_atoms": 40, "contact_atoms_over_3.6_angstrom_from_the_semiconductors": 24, "structure_from_the_learned_potential": {"lattice_angstrom": [[0.0, 5.327, 0.0], [-10.765, -2.664, 0.0], [-2.486, -1.922, 36.4]], "species": ["Lu", "Lu", "Si", "Si", "Si", "Lu", "Lu", "Lu", "Si", "Lu", "Si", "Si", "C", "C", "C", "C", "C", "C", "C", "Si", "Si", "Si", "Si", "Si", "Si", "Si", "C", "C", "C", "C", "C", "C", "C", "Si", "Si", "Si", "Si", "Si", "Si", "Si", "C", "C", "C", "C", "C", "C", "C", "Si", "Si", "Si", "Si", "Si", "Si", "Si", "C", "C", "C", "C", "C", "C", "C", "Si", "Si", "Si", "Si", "Si", "Si", "Si", "C", "C", "C", "C", "C", "C", "C", "Si", "Si", "Si", "Si", "Si", "Si", "Si", "C", "C", "C", "C", "C", "C", "C", "Si", "Si", "Si", "Si", "Si", "Si", "Si", "C", "C", "C", "C", "C", "C", "C", "Si", "Si", "Si", "Si", "Si", "Si", "Si", "C", "C", "C", "C", "C", "C", "C", "Si", "Si", "Si", "Si", "Si", "Si", "Si", "C", "C", "C", "C", "C", "C", "C", "Si", "Si", "Si", "Si", "Si", "Si", "Si", "Si", "Si", "Lu", "Lu", "Lu", "Lu", "Si", "Si", "Si", "Si", "Lu", "Lu", "Lu", "Lu", "Si", "Si", "Si", "Si", "Lu", "Lu", "Lu", "Lu", "Si", "Si", "Si", "Si", "Lu", "Lu"], "cartesian_positions_angstrom": [[-8.422, 0.277, -15.069], [-3.069, 4.31, -14.98], [-5.933, -0.995, -14.946], [-0.523, 2.976, -14.932], [-10.299, -1.153, -13.302], [-7.712, 2.91, -12.852], [-2.271, 1.756, -12.718], [-5.688, 0.328, -12.467], [-4.855, 2.99, -12.387], [-0.235, 4.157, -12.302], [-3.082, -0.75, -12.251], [-8.627, 0.169, -12.239], [-1.535, 2.682, -10.479], [-3.092, -0.035, -10.434], [-4.633, 2.636, -10.413], [-7.692, 2.674, -10.41], [-9.214, 0.045, -10.405], [-0.019, 5.314, -10.335], [-6.159, 0.001, -10.281], [-0.013, 1.759, -9.852], [-3.07, 1.793, -9.811], [-7.672, -0.907, -9.78], [-6.201, 1.778, -9.758], [-9.208, 1.832, -9.765], [-4.658, -0.905, -9.748], [-1.538, 4.419, -9.731], [-10.762, -0.876, -7.916], [-3.072, 1.762, -7.913], [-7.702, -0.888, -7.866], [-4.607, -0.902, -7.861], [-6.15, 1.783, -7.858], [-9.225, 1.778, -7.864], [-1.548, 4.43, -7.855], [-1.525, 0.89, -7.266], [-9.234, -1.772, -7.253], [-4.615, 0.884, -7.255], [-10.758, 0.883, -7.255], [-7.692, 0.887, -7.243], [-6.163, 3.553, -7.239], [-3.077, 3.538, -7.243], [-1.537, 0.89, -5.361], [-9.233, -1.775, -5.349], [-10.765, 0.886, -5.352], [-6.153, 3.554, -5.342], [-7.689, 0.888, -5.342], [-3.076, 3.544, -5.348], [-4.609, 0.887, -5.353], [-10.766, -0.888, -4.727], [-7.694, -0.888, -4.726], [-9.228, 1.776, -4.729], [-4.614, -0.89, -4.727], [-6.151, 1.775, -4.728], [-1.536, 4.439, -4.732], [-3.074, 1.772, -4.726], [-10.765, -0.888, -2.836], [-7.69, -0.888, -2.836], [-9.227, 1.776, -2.836], [-4.614, -0.888, -2.836], [-6.152, 1.776, -2.836], [-1.538, 4.44, -2.836], [-3.076, 1.776, -2.836], [-9.227, 0.0, -2.205], [-6.152, 0.0, -2.205], [-7.69, 2.664, -2.205], [-3.076, 0.0, -2.205], [-4.614, 2.664, -2.205], [0.0, 0.0, -2.205], [-1.538, 2.664, -2.205], [-9.227, 0.0, -0.312], [-6.152, 0.0, -0.312], [-7.69, 2.664, -0.312], [-3.076, 0.0, -0.312], [-4.614, 2.664, -0.312], [0.0, 0.0, -0.312], [-1.538, 2.664, -0.312], [-10.765, -0.888, 0.312], [-7.69, -0.888, 0.312], [-9.227, 1.776, 0.312], [-4.614, -0.888, 0.312], [-6.152, 1.776, 0.312], [-1.538, 4.44, 0.312], [-3.076, 1.776, 0.312], [-10.765, -0.888, 2.199], [-7.69, -0.888, 2.199], [-9.227, 1.776, 2.199], [-4.614, -0.888, 2.199], [-6.152, 1.776, 2.199], [-1.538, 4.44, 2.199], [-3.076, 1.776, 2.199], [-1.538, 0.888, 2.83], [-9.227, -1.776, 2.83], [-10.765, 0.888, 2.83], [-6.152, 3.552, 2.83], [-7.69, 0.888, 2.83], [-3.076, 3.552, 2.83], [-4.614, 0.888, 2.83], [-1.54, 0.89, 4.733], [-9.228, -1.772, 4.722], [-10.769, 0.889, 4.724], [-6.145, 3.551, 4.731], [-7.686, 0.893, 4.726], [-3.073, 3.547, 4.737], [-4.609, 0.881, 4.736], [-10.765, -0.887, 5.347], [-7.687, -0.883, 5.334], [-9.234, 1.779, 5.333], [-4.607, -0.896, 5.363], [-6.143, 1.773, 5.35], [-1.536, 4.445, 5.35], [-3.078, 1.773, 5.364], [-7.686, -0.88, 7.217], [-9.24, 1.786, 7.216], [-6.143, 1.765, 7.246], [-1.536, 4.459, 7.245], [-10.764, -0.879, 7.243], [-4.604, -0.908, 7.273], [-3.084, 1.774, 7.276], [-7.696, 2.664, 7.815], [-9.217, 0.018, 7.845], [-1.537, 2.687, 7.858], [-6.146, -0.017, 7.869], [-10.762, -2.653, 7.88], [-3.072, -0.007, 7.899], [-4.625, 2.649, 7.922], [-7.71, 2.647, 9.662], [-1.534, 2.723, 9.737], [-9.197, 0.032, 9.744], [-6.146, -0.05, 9.769], [-10.755, -2.639, 9.812], [-3.064, -0.008, 9.82], [-4.639, 2.63, 9.892], [0.004, 1.855, 10.321], [-7.692, -0.942, 10.356], [-6.276, 1.709, 10.395], [-3.017, 1.78, 10.409], [-9.186, 1.803, 10.434], [-4.613, -0.887, 10.496], [-1.516, 4.458, 10.499], [-7.571, -1.655, 12.605], [-2.305, 2.076, 12.662], [-10.518, -1.974, 12.74], [-5.03, 2.372, 12.749], [-8.338, 0.966, 13.223], [-2.971, -0.491, 13.201], [-0.448, 3.43, 13.345], [-5.816, -0.287, 13.522], [-10.259, -0.483, 15.222], [-4.881, 3.597, 15.264], [-7.73, -1.715, 15.404], [-2.349, 2.233, 15.39], [-0.246, 4.891, 15.915], [-5.624, 0.989, 16.027], [-8.482, 0.994, 16.121], [-3.1, -0.347, 16.125], [-7.516, -0.386, 17.938], [-2.142, 3.582, 17.877], [-4.992, 3.655, 18.118], [-10.379, -0.363, 18.06], [-8.285, 2.332, 18.649], [-2.906, 0.98, 18.636], [-5.749, 1.056, 18.874], [-0.382, 5.024, 18.792], [-4.796, -0.346, 20.657], [-10.156, 0.974, 20.588], [-2.251, 3.645, 20.691], [-7.65, -0.276, 20.827]]}, "structure_relaxed_in_r2scan": {"lattice_angstrom": [[0.0, 5.327, 0.0], [-10.765, -2.664, 0.0], [-2.659, -1.928, 36.472]], "species": ["Lu", "Lu", "Si", "Si", "Si", "Lu", "Lu", "Lu", "Si", "Lu", "Si", "Si", "C", "C", "C", "C", "C", "C", "C", "Si", "Si", "Si", "Si", "Si", "Si", "Si", "C", "C", "C", "C", "C", "C", "C", "Si", "Si", "Si", "Si", "Si", "Si", "Si", "C", "C", "C", "C", "C", "C", "C", "Si", "Si", "Si", "Si", "Si", "Si", "Si", "C", "C", "C", "C", "C", "C", "C", "Si", "Si", "Si", "Si", "Si", "Si", "Si", "C", "C", "C", "C", "C", "C", "C", "Si", "Si", "Si", "Si", "Si", "Si", "Si", "C", "C", "C", "C", "C", "C", "C", "Si", "Si", "Si", "Si", "Si", "Si", "Si", "C", "C", "C", "C", "C", "C", "C", "Si", "Si", "Si", "Si", "Si", "Si", "Si", "C", "C", "C", "C", "C", "C", "C", "Si", "Si", "Si", "Si", "Si", "Si", "Si", "C", "C", "C", "C", "C", "C", "C", "Si", "Si", "Si", "Si", "Si", "Si", "Si", "Si", "Si", "Lu", "Lu", "Lu", "Lu", "Si", "Si", "Si", "Si", "Lu", "Lu", "Lu", "Lu", "Si", "Si", "Si", "Si", "Lu", "Lu", "Lu", "Lu", "Si", "Si", "Si", "Si", "Lu", "Lu"], "cartesian_positions_angstrom": [[-8.427, 0.286, -15.052], [-3.062, 4.307, -14.981], [-5.936, -0.963, -14.99], [-0.538, 3.007, -14.946], [-10.346, -1.14, -13.316], [-7.755, 2.926, -12.819], [-2.308, 1.794, -12.69], [-5.78, 0.345, -12.506], [-4.882, 2.996, -12.364], [-0.312, 4.178, -12.288], [-3.171, -0.707, -12.251], [-8.693, 0.176, -12.226], [-1.53, 2.68, -10.483], [-3.074, -0.042, -10.431], [-4.619, 2.642, -10.398], [-7.686, 2.66, -10.416], [-9.208, 0.03, -10.384], [-0.007, 5.313, -10.336], [-6.156, -0.0, -10.304], [-0.008, 1.758, -9.84], [-3.064, 1.788, -9.803], [-7.664, -0.911, -9.775], [-6.189, 1.771, -9.757], [-9.206, 1.819, -9.76], [-4.654, -0.898, -9.747], [-1.53, 4.419, -9.723], [-10.759, -0.877, -7.906], [-3.067, 1.762, -7.904], [-7.694, -0.893, -7.865], [-4.605, -0.902, -7.861], [-6.144, 1.781, -7.858], [-9.219, 1.776, -7.86], [-1.544, 4.43, -7.852], [-1.522, 0.891, -7.26], [-9.229, -1.773, -7.25], [-4.612, 0.882, -7.252], [-10.753, 0.882, -7.25], [-7.687, 0.884, -7.243], [-6.158, 3.549, -7.236], [-3.076, 3.538, -7.241], [-1.534, 0.887, -5.357], [-9.23, -1.775, -5.346], [-10.763, 0.885, -5.348], [-6.152, 3.552, -5.34], [-7.687, 0.887, -5.343], [-3.075, 3.542, -5.347], [-4.607, 0.885, -5.351], [-10.764, -0.888, -4.728], [-7.691, -0.887, -4.727], [-9.226, 1.777, -4.73], [-4.612, -0.891, -4.728], [-6.149, 1.774, -4.729], [-1.535, 4.436, -4.732], [-3.072, 1.77, -4.728], [-10.765, -0.888, -2.836], [-7.69, -0.888, -2.836], [-9.227, 1.776, -2.836], [-4.614, -0.888, -2.836], [-6.152, 1.776, -2.836], [-1.538, 4.44, -2.836], [-3.076, 1.776, -2.836], [-9.227, 0.0, -2.205], [-6.152, 0.0, -2.205], [-7.69, 2.664, -2.205], [-3.076, 0.0, -2.205], [-4.614, 2.664, -2.205], [0.0, 0.0, -2.205], [-1.538, 2.664, -2.205], [-9.227, 0.0, -0.312], [-6.152, 0.0, -0.312], [-7.69, 2.664, -0.312], [-3.076, 0.0, -0.312], [-4.614, 2.664, -0.312], [0.0, 0.0, -0.312], [-1.538, 2.664, -0.312], [-10.765, -0.888, 0.312], [-7.69, -0.888, 0.312], [-9.227, 1.776, 0.312], [-4.614, -0.888, 0.312], [-6.152, 1.776, 0.312], [-1.538, 4.44, 0.312], [-3.076, 1.776, 0.312], [-10.765, -0.888, 2.199], [-7.69, -0.888, 2.199], [-9.227, 1.776, 2.199], [-4.614, -0.888, 2.199], [-6.152, 1.776, 2.199], [-1.538, 4.44, 2.199], [-3.076, 1.776, 2.199], [-1.538, 0.888, 2.83], [-9.227, -1.776, 2.83], [-10.765, 0.888, 2.83], [-6.152, 3.552, 2.83], [-7.69, 0.888, 2.83], [-3.076, 3.552, 2.83], [-4.614, 0.888, 2.83], [-1.537, 0.895, 4.73], [-9.224, -1.772, 4.724], [-10.766, 0.89, 4.724], [-6.144, 3.55, 4.73], [-7.685, 0.894, 4.727], [-3.07, 3.552, 4.732], [-4.608, 0.883, 4.734], [-10.76, -0.886, 5.346], [-7.683, -0.883, 5.338], [-9.231, 1.779, 5.337], [-4.606, -0.896, 5.358], [-6.14, 1.774, 5.35], [-1.533, 4.449, 5.343], [-3.077, 1.779, 5.356], [-7.679, -0.883, 7.222], [-9.235, 1.782, 7.224], [-6.136, 1.767, 7.247], [-1.526, 4.461, 7.234], [-10.754, -0.88, 7.244], [-4.599, -0.902, 7.263], [-3.074, 1.783, 7.263], [-7.69, 2.659, 7.82], [-9.208, 0.014, 7.854], [-1.526, 2.692, 7.845], [-6.136, -0.016, 7.874], [-10.756, -2.653, 7.884], [-3.064, 0.0, 7.876], [-4.617, 2.655, 7.918], [-7.695, 2.649, 9.664], [-1.519, 2.721, 9.72], [-9.184, 0.019, 9.764], [-6.123, -0.047, 9.772], [-10.749, -2.643, 9.832], [-3.05, 0.007, 9.775], [-4.62, 2.632, 9.896], [0.008, 1.855, 10.321], [-7.657, -0.945, 10.349], [-6.266, 1.707, 10.413], [-3.004, 1.775, 10.376], [-9.169, 1.797, 10.448], [-4.569, -0.88, 10.486], [-1.529, 4.46, 10.478], [-7.468, -1.673, 12.614], [-2.184, 2.017, 12.64], [-10.424, -2.011, 12.726], [-4.928, 2.396, 12.686], [-8.293, 0.947, 13.215], [-2.911, -0.535, 13.216], [-0.392, 3.412, 13.373], [-5.752, -0.268, 13.488], [-10.242, -0.529, 15.212], [-4.866, 3.591, 15.239], [-7.704, -1.712, 15.391], [-2.328, 2.243, 15.365], [-0.259, 4.868, 15.951], [-5.638, 0.964, 16.041], [-8.493, 1.008, 16.114], [-3.105, -0.332, 16.134], [-7.572, -0.401, 17.947], [-2.199, 3.558, 17.894], [-5.049, 3.67, 18.13], [-10.428, -0.339, 18.071], [-8.387, 2.32, 18.67], [-3.007, 0.964, 18.671], [-5.846, 1.087, 18.9], [-0.472, 5.051, 18.827], [-4.94, -0.363, 20.686], [-10.308, 0.95, 20.651], [-2.403, 3.681, 20.71], [-7.776, -0.253, 20.862]]}}, {"contact_face": "(111)", "contact_strains_percent": [1.6, -5.0], "area_angstrom2": 57.4, "formula": "C63Lu20Si83", "electron_barrier_eV": 1.06, "hole_barrier_eV": 2.08, "interface_energy_J_per_m2": 1.98, "rough_electron_barrier_at_the_opposite_face_eV": 1.89, "k_mesh": [6, 4, 1], "largest_force_eV_per_angstrom": 0.055, "relaxation_settled": true, "thickest_mixed_layer_angstrom": 0.0, "contact_atoms": 40, "contact_atoms_over_3.6_angstrom_from_the_semiconductors": 24, "structure_from_the_learned_potential": {"lattice_angstrom": [[0.0, 5.327, 0.0], [-10.765, -2.664, 0.0], [3.95, -0.645, 36.238]], "species": ["Lu", "Lu", "Si", "Si", "Si", "Si", "Lu", "Lu", "Lu", "Si", "Lu", "Si", "C", "C", "C", "C", "C", "C", "C", "Si", "Si", "Si", "Si", "Si", "Si", "Si", "C", "C", "C", "C", "C", "C", "C", "Si", "Si", "Si", "Si", "Si", "Si", "Si", "C", "C", "C", "C", "C", "C", "C", "Si", "Si", "Si", "Si", "Si", "Si", "Si", "C", "C", "C", "C", "C", "C", "C", "Si", "Si", "Si", "Si", "Si", "Si", "Si", "C", "C", "C", "C", "C", "C", "C", "Si", "Si", "Si", "Si", "Si", "Si", "Si", "C", "C", "C", "C", "C", "C", "C", "Si", "Si", "Si", "Si", "Si", "Si", "Si", "C", "C", "C", "C", "C", "C", "C", "Si", "Si", "Si", "Si", "Si", "Si", "Si", "C", "C", "C", "C", "C", "C", "C", "Si", "Si", "Si", "Si", "Si", "Si", "Si", "C", "C", "C", "C", "C", "C", "C", "Si", "Si", "Si", "Si", "Si", "Si", "Si", "Si", "Si", "Lu", "Lu", "Si", "Lu", "Lu", "Si", "Si", "Si", "Lu", "Lu", "Lu", "Lu", "Si", "Si", "Si", "Si", "Lu", "Lu", "Lu", "Lu", "Si", "Si", "Si", "Si", "Lu", "Lu"], "cartesian_positions_angstrom": [[-7.646, 1.812, -15.006], [-2.24, 3.06, -14.998], [-8.348, -0.836, -14.913], [-2.966, 0.395, -14.835], [-9.499, -2.015, -13.207], [-4.075, -0.881, -13.165], [-4.758, 1.764, -12.575], [-10.188, 0.652, -12.563], [-7.047, -0.687, -12.384], [-2.2, 3.128, -12.262], [-1.588, 0.529, -12.251], [-7.717, 2.06, -12.212], [-1.566, 2.647, -10.445], [-0.027, 5.256, -10.451], [-9.193, -0.004, -10.433], [-4.62, 2.659, -10.372], [-7.672, 2.68, -10.39], [-6.143, 0.037, -10.367], [-3.048, 0.022, -10.359], [-10.719, -0.942, -9.859], [-4.599, -0.885, -9.835], [-9.249, 1.765, -9.8], [-3.12, 1.764, -9.75], [-6.124, 1.781, -9.737], [-1.547, 4.426, -9.74], [-7.694, -0.844, -9.715], [-0.008, 1.767, -7.934], [-4.612, -0.884, -7.887], [-9.23, 1.774, -7.89], [-3.073, 1.781, -7.855], [-1.539, 4.424, -7.858], [-6.155, 1.782, -7.847], [-7.691, -0.892, -7.85], [-1.538, 0.884, -7.26], [-10.763, 0.874, -7.264], [-9.239, -1.783, -7.258], [-4.614, 0.881, -7.242], [-6.137, 3.557, -7.239], [-3.088, 3.554, -7.24], [-7.692, 0.896, -7.239], [-1.533, 0.886, -5.356], [-9.232, -1.778, -5.357], [-10.763, 0.879, -5.359], [-6.15, 3.556, -5.341], [-7.692, 0.889, -5.344], [-3.077, 3.553, -5.342], [-4.613, 0.888, -5.342], [-10.766, -0.891, -4.728], [-7.692, -0.889, -4.728], [-9.23, 1.773, -4.728], [-4.613, -0.886, -4.722], [-6.15, 1.777, -4.726], [-1.536, 4.437, -4.732], [-3.074, 1.775, -4.729], [-10.765, -0.888, -2.836], [-7.69, -0.888, -2.836], [-9.227, 1.776, -2.836], [-4.614, -0.888, -2.836], [-6.152, 1.776, -2.836], [-1.538, 4.44, -2.836], [-3.076, 1.776, -2.836], [-9.227, 0.0, -2.205], [-6.152, 0.0, -2.205], [-7.69, 2.664, -2.205], [-3.076, 0.0, -2.205], [-4.614, 2.664, -2.205], [0.0, 0.0, -2.205], [-1.538, 2.664, -2.205], [-9.227, 0.0, -0.312], [-6.152, 0.0, -0.312], [-7.69, 2.664, -0.312], [-3.076, 0.0, -0.312], [-4.614, 2.664, -0.312], [0.0, 0.0, -0.312], [-1.538, 2.664, -0.312], [-10.765, -0.888, 0.312], [-7.69, -0.888, 0.312], [-9.227, 1.776, 0.312], [-4.614, -0.888, 0.312], [-6.152, 1.776, 0.312], [-1.538, 4.44, 0.312], [-3.076, 1.776, 0.312], [-10.765, -0.888, 2.199], [-7.69, -0.888, 2.199], [-9.227, 1.776, 2.199], [-4.614, -0.888, 2.199], [-6.152, 1.776, 2.199], [-1.538, 4.44, 2.199], [-3.076, 1.776, 2.199], [-1.538, 0.888, 2.83], [-9.227, -1.776, 2.83], [-10.765, 0.888, 2.83], [-6.152, 3.552, 2.83], [-7.69, 0.888, 2.83], [-3.076, 3.552, 2.83], [-4.614, 0.888, 2.83], [-1.534, 0.891, 4.734], [-9.228, -1.784, 4.737], [-10.769, 0.884, 4.741], [-6.15, 3.558, 4.725], [-7.696, 0.887, 4.728], [-3.072, 3.557, 4.729], [-4.609, 0.893, 4.718], [-10.758, -0.894, 5.361], [-7.694, -0.888, 5.348], [-9.233, 1.766, 5.365], [-4.609, -0.878, 5.337], [-6.153, 1.777, 5.324], [-1.539, 4.447, 5.357], [-3.072, 1.779, 5.343], [-6.15, 1.776, 7.197], [-4.607, -0.87, 7.226], [-3.07, 1.786, 7.24], [-7.693, -0.892, 7.245], [-1.546, 4.455, 7.266], [-10.751, -0.898, 7.271], [-9.236, 1.754, 7.28], [-4.628, 2.678, 7.817], [-6.151, 0.01, 7.835], [-1.523, 2.673, 7.856], [-7.676, 2.649, 7.845], [-3.089, 0.022, 7.889], [-0.005, 5.32, 7.906], [-9.216, -0.024, 7.924], [-4.64, 2.7, 9.688], [-6.15, 0.008, 9.709], [-7.657, 2.627, 9.715], [-1.508, 2.692, 9.74], [-3.11, 0.06, 9.848], [-0.016, 5.311, 9.844], [-9.203, -0.047, 9.903], [-3.086, 1.922, 10.299], [-6.13, 1.753, 10.407], [-7.581, -0.966, 10.417], [-4.674, -0.894, 10.411], [-9.185, 1.784, 10.406], [-1.602, 4.428, 10.458], [-0.043, 1.76, 10.483], [-2.953, 3.233, 12.456], [-8.529, 2.303, 12.628], [-3.592, 0.58, 12.676], [-9.073, -0.367, 12.737], [-6.506, 0.985, 12.927], [-5.9, 3.605, 13.128], [-0.466, 4.774, 13.217], [-1.097, 2.059, 13.376], [-2.309, 0.832, 15.17], [-7.702, -0.477, 15.186], [-3.036, 3.496, 15.297], [-8.392, 2.184, 15.345], [-5.176, 0.894, 15.754], [-10.52, -0.458, 15.901], [-0.459, 4.871, 16.081], [-5.854, 3.56, 16.03], [-1.608, 3.62, 17.803], [-6.976, 2.297, 17.807], [-7.68, -0.368, 17.997], [-2.301, 0.962, 18.008], [-4.424, 3.682, 18.506], [-9.805, 2.323, 18.558], [-10.505, -0.338, 18.763], [-5.122, 1.018, 18.703], [-0.871, 1.066, 20.531], [-6.25, -0.222, 20.489], [-6.957, 2.426, 20.638], [-1.575, 3.736, 20.642]]}, "structure_relaxed_in_r2scan": {"lattice_angstrom": [[0.0, 5.327, 0.0], [-10.765, -2.664, 0.0], [3.937, -0.398, 36.319]], "species": ["Lu", "Lu", "Si", "Si", "Si", "Si", "Lu", "Lu", "Lu", "Si", "Lu", "Si", "C", "C", "C", "C", "C", "C", "C", "Si", "Si", "Si", "Si", "Si", "Si", "Si", "C", "C", "C", "C", "C", "C", "C", "Si", "Si", "Si", "Si", "Si", "Si", "Si", "C", "C", "C", "C", "C", "C", "C", "Si", "Si", "Si", "Si", "Si", "Si", "Si", "C", "C", "C", "C", "C", "C", "C", "Si", "Si", "Si", "Si", "Si", "Si", "Si", "C", "C", "C", "C", "C", "C", "C", "Si", "Si", "Si", "Si", "Si", "Si", "Si", "C", "C", "C", "C", "C", "C", "C", "Si", "Si", "Si", "Si", "Si", "Si", "Si", "C", "C", "C", "C", "C", "C", "C", "Si", "Si", "Si", "Si", "Si", "Si", "Si", "C", "C", "C", "C", "C", "C", "C", "Si", "Si", "Si", "Si", "Si", "Si", "Si", "C", "C", "C", "C", "C", "C", "C", "Si", "Si", "Si", "Si", "Si", "Si", "Si", "Si", "Si", "Lu", "Lu", "Si", "Lu", "Lu", "Si", "Si", "Si", "Lu", "Lu", "Lu", "Lu", "Si", "Si", "Si", "Si", "Lu", "Lu", "Lu", "Lu", "Si", "Si", "Si", "Si", "Lu", "Lu"], "cartesian_positions_angstrom": [[-7.619, 1.658, -15.006], [-2.227, 2.88, -14.998], [-8.302, -0.981, -14.958], [-2.935, 0.231, -14.841], [-9.459, -2.113, -13.241], [-4.058, -1.053, -13.165], [-4.708, 1.568, -12.442], [-10.121, 0.543, -12.597], [-7.002, -0.767, -12.397], [-2.15, 3.08, -12.273], [-1.553, 0.463, -12.232], [-7.67, 1.983, -12.219], [-1.581, 2.681, -10.437], [-0.031, 5.286, -10.428], [-9.207, 0.01, -10.429], [-4.623, 2.683, -10.358], [-7.671, 2.678, -10.407], [-6.134, 0.064, -10.388], [-3.067, 0.066, -10.382], [-10.729, -0.914, -9.837], [-4.603, -0.862, -9.822], [-9.254, 1.782, -9.799], [-3.121, 1.79, -9.734], [-6.127, 1.801, -9.727], [-1.557, 4.457, -9.734], [-7.694, -0.83, -9.742], [-0.014, 1.788, -7.917], [-4.616, -0.865, -7.884], [-9.231, 1.79, -7.891], [-3.078, 1.802, -7.845], [-1.551, 4.446, -7.855], [-6.16, 1.797, -7.843], [-7.691, -0.879, -7.869], [-1.546, 0.905, -7.25], [-10.768, 0.896, -7.261], [-9.238, -1.766, -7.262], [-4.617, 0.898, -7.238], [-6.142, 3.572, -7.241], [-3.096, 3.572, -7.233], [-7.696, 0.907, -7.243], [-1.536, 0.896, -5.35], [-9.233, -1.768, -5.359], [-10.767, 0.89, -5.358], [-6.154, 3.564, -5.343], [-7.695, 0.895, -5.347], [-3.081, 3.563, -5.338], [-4.616, 0.897, -5.341], [-10.767, -0.883, -4.729], [-7.693, -0.881, -4.729], [-9.232, 1.781, -4.731], [-4.617, -0.878, -4.722], [-6.154, 1.785, -4.728], [-1.54, 4.446, -4.73], [-3.078, 1.784, -4.727], [-10.765, -0.888, -2.836], [-7.69, -0.888, -2.836], [-9.227, 1.776, -2.836], [-4.614, -0.888, -2.836], [-6.152, 1.776, -2.836], [-1.538, 4.44, -2.836], [-3.076, 1.776, -2.836], [-9.227, 0.0, -2.205], [-6.152, 0.0, -2.205], [-7.69, 2.664, -2.205], [-3.076, 0.0, -2.205], [-4.614, 2.664, -2.205], [0.0, 0.0, -2.205], [-1.538, 2.664, -2.205], [-9.227, 0.0, -0.312], [-6.152, 0.0, -0.312], [-7.69, 2.664, -0.312], [-3.076, 0.0, -0.312], [-4.614, 2.664, -0.312], [0.0, 0.0, -0.312], [-1.538, 2.664, -0.312], [-10.765, -0.888, 0.312], [-7.69, -0.888, 0.312], [-9.227, 1.776, 0.312], [-4.614, -0.888, 0.312], [-6.152, 1.776, 0.312], [-1.538, 4.44, 0.312], [-3.076, 1.776, 0.312], [-10.765, -0.888, 2.199], [-7.69, -0.888, 2.199], [-9.227, 1.776, 2.199], [-4.614, -0.888, 2.199], [-6.152, 1.776, 2.199], [-1.538, 4.44, 2.199], [-3.076, 1.776, 2.199], [-1.538, 0.888, 2.83], [-9.227, -1.776, 2.83], [-10.765, 0.888, 2.83], [-6.152, 3.552, 2.83], [-7.69, 0.888, 2.83], [-3.076, 3.552, 2.83], [-4.614, 0.888, 2.83], [-1.533, 0.891, 4.731], [-9.228, -1.78, 4.734], [-10.771, 0.886, 4.738], [-6.152, 3.56, 4.724], [-7.696, 0.89, 4.724], [-3.074, 3.555, 4.729], [-4.61, 0.893, 4.716], [-10.759, -0.89, 5.361], [-7.694, -0.883, 5.347], [-9.234, 1.769, 5.36], [-4.609, -0.877, 5.338], [-6.152, 1.779, 5.322], [-1.542, 4.448, 5.357], [-3.073, 1.776, 5.342], [-6.151, 1.78, 7.191], [-4.611, -0.868, 7.228], [-3.073, 1.783, 7.234], [-7.692, -0.885, 7.239], [-1.549, 4.455, 7.263], [-10.756, -0.892, 7.267], [-9.236, 1.76, 7.269], [-4.628, 2.678, 7.817], [-6.153, 0.018, 7.842], [-1.532, 2.674, 7.857], [-7.676, 2.657, 7.836], [-3.09, 0.021, 7.895], [-0.007, 5.324, 7.903], [-9.217, -0.018, 7.918], [-4.637, 2.697, 9.681], [-6.148, 0.035, 9.718], [-7.657, 2.645, 9.698], [-1.525, 2.697, 9.736], [-3.097, 0.057, 9.866], [-0.006, 5.328, 9.83], [-9.203, -0.029, 9.889], [-3.094, 1.916, 10.311], [-6.134, 1.783, 10.419], [-7.575, -0.948, 10.418], [-4.68, -0.899, 10.414], [-9.181, 1.8, 10.398], [-1.564, 4.437, 10.485], [-0.051, 1.784, 10.46], [-2.999, 3.098, 12.551], [-8.554, 2.188, 12.652], [-3.58, 0.439, 12.688], [-9.078, -0.479, 12.695], [-6.551, 0.873, 13.066], [-5.921, 3.514, 13.062], [-0.492, 4.626, 13.288], [-1.084, 1.933, 13.308], [-2.297, 0.796, 15.188], [-7.694, -0.496, 15.156], [-3.017, 3.472, 15.314], [-8.391, 2.167, 15.354], [-5.178, 0.868, 15.797], [-10.543, -0.501, 15.906], [-0.434, 4.825, 16.119], [-5.829, 3.542, 16.009], [-1.604, 3.621, 17.856], [-6.975, 2.311, 17.828], [-7.654, -0.36, 18.04], [-2.265, 0.963, 18.068], [-4.428, 3.722, 18.533], [-9.787, 2.361, 18.594], [-10.464, -0.307, 18.804], [-5.09, 1.061, 18.742], [-0.86, 1.13, 20.613], [-6.239, -0.135, 20.533], [-6.936, 2.52, 20.665], [-1.537, 3.811, 20.676]]}}, {"contact_face": "(001)", "contact_strains_percent": [4.0, -1.2], "area_angstrom2": 65.5, "formula": "C72Lu21Si94", "electron_barrier_eV": 1.09, "hole_barrier_eV": 2.04, "interface_energy_J_per_m2": 2.05, "rough_electron_barrier_at_the_opposite_face_eV": 1.88, "k_mesh": [4, 4, 1], "largest_force_eV_per_angstrom": 0.061, "relaxation_settled": true, "thickest_mixed_layer_angstrom": 0.0, "contact_atoms": 42, "contact_atoms_over_3.6_angstrom_from_the_semiconductors": 29, "structure_from_the_learned_potential": {"lattice_angstrom": [[-1.538, 7.991, 0.0], [-7.689, -2.664, 0.0], [1.565, 4.427, 36.39]], "species": ["Lu", "Lu", "Si", "Si", "Lu", "Si", "Lu", "Lu", "Si", "Si", "Si", "Lu", "C", "C", "C", "C", "C", "C", "C", "C", "Si", "Si", "Si", "Si", "Si", "Si", "Si", "Si", "C", "C", "C", "C", "C", "C", "C", "C", "Si", "Si", "Si", "Si", "Si", "Si", "Si", "Si", "C", "C", "C", "C", "C", "C", "C", "C", "Si", "Si", "Si", "Si", "Si", "Si", "Si", "Si", "C", "C", "C", "C", "C", "C", "C", "C", "Si", "Si", "Si", "Si", "Si", "Si", "Si", "Si", "C", "C", "C", "C", "C", "C", "C", "C", "Si", "Si", "Si", "Si", "Si", "Si", "Si", "Si", "C", "C", "C", "C", "C", "C", "C", "C", "Si", "Si", "Si", "Si", "Si", "Si", "Si", "Si", "C", "C", "C", "C", "C", "C", "C", "C", "Si", "Si", "Si", "Si", "Si", "Si", "Si", "Si", "C", "C", "C", "C", "C", "C", "C", "C", "Si", "Si", "Si", "Si", "Si", "Si", "Si", "Si", "C", "C", "C", "C", "C", "C", "C", "C", "Si", "Si", "Si", "Si", "Si", "Si", "Si", "Si", "Si", "Lu", "Si", "Si", "Si", "Lu", "Lu", "Si", "Si", "Si", "Lu", "Lu", "Lu", "Lu", "Lu", "Lu", "Si", "Si", "Si", "Si", "Si", "Si", "Lu", "Lu", "Lu", "Lu", "Lu", "Lu", "Si", "Si", "Si"], "cartesian_positions_angstrom": [[-4.61, 0.4, -14.252], [-2.66, 3.779, -14.249], [-7.685, -0.351, -14.148], [-3.55, 6.816, -14.152], [-8.289, 4.775, -14.049], [-5.783, 3.327, -14.071], [-5.183, 5.548, -12.334], [-7.41, 1.697, -12.329], [-4.359, 2.506, -12.327], [-6.105, -0.827, -12.294], [-2.344, 5.696, -12.297], [-1.562, 0.892, -12.079], [-3.075, 5.374, -10.463], [-6.195, -0.031, -10.464], [-4.619, 2.663, -10.418], [-1.524, 2.646, -10.427], [-3.056, -0.007, -10.424], [-0.042, 0.02, -10.372], [-6.148, 5.327, -10.306], [-7.69, 2.655, -10.306], [-7.712, 4.448, -9.832], [-4.586, -0.88, -9.798], [-1.535, 4.407, -9.798], [-3.07, 1.77, -9.783], [-4.622, 4.436, -9.756], [-6.156, 1.778, -9.756], [-3.082, 7.115, -9.742], [-7.706, -0.895, -9.742], [-4.619, -0.876, -7.885], [-1.554, 4.433, -7.885], [-7.701, 4.443, -7.884], [-3.077, 1.774, -7.881], [-6.139, 1.759, -7.875], [-4.596, 4.432, -7.874], [-3.082, 7.096, -7.854], [-7.689, -0.884, -7.854], [-6.163, 3.555, -7.263], [-1.534, 6.211, -7.251], [-6.149, -1.781, -7.252], [-4.622, 6.216, -7.248], [-7.696, 0.89, -7.249], [-1.538, 0.885, -7.244], [-3.069, 3.544, -7.239], [-4.605, 0.882, -7.24], [-1.539, 0.888, -5.348], [-3.074, 3.548, -5.345], [-6.15, -1.775, -5.35], [-7.69, 0.891, -5.351], [-1.538, 6.212, -5.349], [-4.618, 6.213, -5.351], [-4.611, 0.887, -5.345], [-6.151, 3.55, -5.36], [-7.688, -0.888, -4.73], [-1.538, 4.44, -4.726], [-4.615, -0.89, -4.726], [-6.151, 1.777, -4.73], [-7.69, 4.439, -4.731], [-3.076, 7.1, -4.73], [-3.075, 1.774, -4.724], [-4.615, 4.437, -4.73], [-7.69, -0.888, -2.836], [-1.538, 4.44, -2.836], [-4.614, -0.888, -2.836], [-6.152, 1.776, -2.836], [-7.69, 4.44, -2.836], [-3.076, 7.103, -2.836], [-3.076, 1.776, -2.836], [-4.614, 4.44, -2.836], [-6.152, 0.0, -2.205], [-7.69, 2.664, -2.205], [-3.076, 0.0, -2.205], [-4.614, 2.664, -2.205], [-6.152, 5.327, -2.205], [0.0, 0.0, -2.205], [-1.538, 2.664, -2.205], [-3.076, 5.327, -2.205], [-6.152, 0.0, -0.312], [-7.69, 2.664, -0.312], [-3.076, 0.0, -0.312], [-4.614, 2.664, -0.312], [-6.152, 5.327, -0.312], [0.0, 0.0, -0.312], [-1.538, 2.664, -0.312], [-3.076, 5.327, -0.312], [-7.69, -0.888, 0.312], [-1.538, 4.44, 0.312], [-4.614, -0.888, 0.312], [-6.152, 1.776, 0.312], [-7.69, 4.44, 0.312], [-3.076, 7.103, 0.312], [-3.076, 1.776, 0.312], [-4.614, 4.44, 0.312], [-7.69, -0.888, 2.199], [-1.538, 4.44, 2.199], [-4.614, -0.888, 2.199], [-6.152, 1.776, 2.199], [-7.69, 4.44, 2.199], [-3.076, 7.103, 2.199], [-3.076, 1.776, 2.199], [-4.614, 4.44, 2.199], [-1.538, 0.888, 2.83], [-3.076, 3.552, 2.83], [-6.152, -1.776, 2.83], [-7.69, 0.888, 2.83], [-1.538, 6.215, 2.83], [-4.614, 6.215, 2.83], [-4.614, 0.888, 2.83], [-6.152, 3.552, 2.83], [-1.539, 0.88, 4.722], [-3.072, 3.558, 4.733], [-6.154, -1.78, 4.733], [-7.697, 0.885, 4.731], [-1.528, 6.212, 4.741], [-4.607, 6.223, 4.722], [-4.617, 0.892, 4.727], [-6.15, 3.562, 4.731], [-7.7, -0.896, 5.342], [-1.535, 4.439, 5.371], [-4.611, -0.89, 5.332], [-6.163, 1.784, 5.334], [-7.686, 4.44, 5.371], [-3.065, 7.098, 5.353], [-3.07, 1.777, 5.332], [-4.61, 4.456, 5.342], [-3.066, 1.78, 7.219], [-4.61, -0.894, 7.219], [-6.169, 1.788, 7.222], [-7.711, -0.902, 7.234], [-4.61, 4.469, 7.236], [-3.057, 7.095, 7.255], [-1.532, 4.44, 7.294], [-7.684, 4.441, 7.294], [-6.165, -0.007, 7.784], [-4.612, 2.682, 7.786], [-3.065, -0.003, 7.823], [-1.54, 2.657, 7.894], [-6.144, 5.338, 7.895], [-9.225, 5.329, 7.912], [-3.073, 5.328, 7.911], [-7.691, 2.669, 7.929], [-6.176, -0.013, 9.63], [-4.612, 2.693, 9.633], [-3.063, -0.005, 9.692], [-3.076, 5.319, 9.844], [-9.219, 5.335, 9.845], [-1.544, 2.652, 9.848], [-6.142, 5.342, 9.852], [-7.68, 2.66, 9.899], [-6.076, 1.733, 10.254], [-4.631, -0.794, 10.311], [-3.162, 1.747, 10.314], [-7.644, -0.855, 10.415], [-4.615, 4.387, 10.414], [-3.1, 7.119, 10.458], [-1.568, 4.415, 10.552], [-7.68, 4.482, 10.553], [-4.91, 1.047, 12.176], [-7.637, 2.634, 12.75], [-4.637, 3.499, 12.837], [-6.887, -0.396, 12.842], [-2.797, 6.942, 12.846], [-5.81, 6.163, 12.874], [-2.103, 1.935, 12.883], [-2.62, -0.274, 14.713], [-8.179, 0.595, 14.722], [-6.15, 4.112, 14.725], [-3.056, 4.796, 14.745], [-7.224, -2.421, 14.748], [-5.136, 1.184, 14.864], [-7.788, 2.713, 16.619], [-5.767, 6.261, 16.609], [-2.16, 1.851, 16.609], [-2.715, 6.891, 16.623], [-6.807, -0.248, 16.632], [-4.729, 3.352, 16.63], [-2.616, -0.275, 18.467], [-8.224, 0.596, 18.494], [-6.173, 4.148, 18.493], [-5.17, 1.203, 18.489], [-3.115, 4.756, 18.484], [-7.22, -2.355, 18.484], [-7.781, 2.71, 20.348], [-5.757, 6.277, 20.35], [-2.171, 1.834, 20.349], [-2.728, 6.898, 20.301], [-6.772, -0.23, 20.37], [-4.728, 3.311, 20.369]]}, "structure_relaxed_in_r2scan": {"lattice_angstrom": [[-1.538, 7.991, 0.0], [-7.689, -2.664, 0.0], [1.567, 4.426, 36.402]], "species": ["Lu", "Lu", "Si", "Si", "Lu", "Si", "Lu", "Lu", "Si", "Si", "Si", "Lu", "C", "C", "C", "C", "C", "C", "C", "C", "Si", "Si", "Si", "Si", "Si", "Si", "Si", "Si", "C", "C", "C", "C", "C", "C", "C", "C", "Si", "Si", "Si", "Si", "Si", "Si", "Si", "Si", "C", "C", "C", "C", "C", "C", "C", "C", "Si", "Si", "Si", "Si", "Si", "Si", "Si", "Si", "C", "C", "C", "C", "C", "C", "C", "C", "Si", "Si", "Si", "Si", "Si", "Si", "Si", "Si", "C", "C", "C", "C", "C", "C", "C", "C", "Si", "Si", "Si", "Si", "Si", "Si", "Si", "Si", "C", "C", "C", "C", "C", "C", "C", "C", "Si", "Si", "Si", "Si", "Si", "Si", "Si", "Si", "C", "C", "C", "C", "C", "C", "C", "C", "Si", "Si", "Si", "Si", "Si", "Si", "Si", "Si", "C", "C", "C", "C", "C", "C", "C", "C", "Si", "Si", "Si", "Si", "Si", "Si", "Si", "Si", "C", "C", "C", "C", "C", "C", "C", "C", "Si", "Si", "Si", "Si", "Si", "Si", "Si", "Si", "Si", "Lu", "Si", "Si", "Si", "Lu", "Lu", "Si", "Si", "Si", "Lu", "Lu", "Lu", "Lu", "Lu", "Lu", "Si", "Si", "Si", "Si", "Si", "Si", "Lu", "Lu", "Lu", "Lu", "Lu", "Lu", "Si", "Si", "Si"], "cartesian_positions_angstrom": [[-4.592, 0.384, -14.262], [-2.636, 3.774, -14.263], [-7.639, -0.356, -14.126], [-3.521, 6.782, -14.126], [-8.273, 4.766, -13.978], [-5.756, 3.312, -14.098], [-5.182, 5.527, -12.324], [-7.39, 1.707, -12.32], [-4.338, 2.499, -12.339], [-6.049, -0.804, -12.27], [-2.336, 5.633, -12.27], [-1.57, 0.901, -12.056], [-3.074, 5.376, -10.464], [-6.195, -0.03, -10.466], [-4.625, 2.668, -10.431], [-1.525, 2.652, -10.423], [-3.061, -0.008, -10.421], [-0.037, 0.019, -10.381], [-6.156, 5.33, -10.3], [-7.696, 2.663, -10.301], [-7.71, 4.449, -9.819], [-4.588, -0.883, -9.788], [-1.531, 4.412, -9.788], [-3.076, 1.774, -9.782], [-4.629, 4.44, -9.756], [-6.161, 1.786, -9.757], [-3.082, 7.116, -9.744], [-7.706, -0.893, -9.745], [-4.624, -0.871, -7.878], [-1.559, 4.438, -7.878], [-7.704, 4.447, -7.88], [-3.082, 1.778, -7.879], [-6.141, 1.761, -7.875], [-4.598, 4.435, -7.875], [-3.082, 7.1, -7.855], [-7.692, -0.883, -7.856], [-6.166, 3.558, -7.266], [-1.537, 6.217, -7.249], [-6.154, -1.78, -7.249], [-4.624, 6.221, -7.25], [-7.701, 0.891, -7.25], [-1.542, 0.888, -7.245], [-3.073, 3.548, -7.238], [-4.61, 0.885, -7.238], [-1.542, 0.889, -5.347], [-3.078, 3.549, -5.343], [-6.153, -1.774, -5.346], [-7.692, 0.893, -5.35], [-1.541, 6.214, -5.346], [-4.62, 6.214, -5.35], [-4.613, 0.889, -5.343], [-6.152, 3.551, -5.36], [-7.69, -0.886, -4.731], [-1.54, 4.441, -4.727], [-4.617, -0.888, -4.727], [-6.152, 1.778, -4.731], [-7.692, 4.44, -4.732], [-3.078, 7.102, -4.73], [-3.077, 1.776, -4.724], [-4.617, 4.438, -4.73], [-7.69, -0.888, -2.836], [-1.538, 4.44, -2.836], [-4.614, -0.888, -2.836], [-6.152, 1.776, -2.836], [-7.69, 4.44, -2.836], [-3.076, 7.103, -2.836], [-3.076, 1.776, -2.836], [-4.614, 4.44, -2.836], [-6.152, 0.0, -2.205], [-7.69, 2.664, -2.205], [-3.076, 0.0, -2.205], [-4.614, 2.664, -2.205], [-6.152, 5.327, -2.205], [0.0, 0.0, -2.205], [-1.538, 2.664, -2.205], [-3.076, 5.327, -2.205], [-6.152, 0.0, -0.312], [-7.69, 2.664, -0.312], [-3.076, 0.0, -0.312], [-4.614, 2.664, -0.312], [-6.152, 5.327, -0.312], [0.0, 0.0, -0.312], [-1.538, 2.664, -0.312], [-3.076, 5.327, -0.312], [-7.69, -0.888, 0.312], [-1.538, 4.44, 0.312], [-4.614, -0.888, 0.312], [-6.152, 1.776, 0.312], [-7.69, 4.44, 0.312], [-3.076, 7.103, 0.312], [-3.076, 1.776, 0.312], [-4.614, 4.44, 0.312], [-7.69, -0.888, 2.199], [-1.538, 4.44, 2.199], [-4.614, -0.888, 2.199], [-6.152, 1.776, 2.199], [-7.69, 4.44, 2.199], [-3.076, 7.103, 2.199], [-3.076, 1.776, 2.199], [-4.614, 4.44, 2.199], [-1.538, 0.888, 2.83], [-3.076, 3.552, 2.83], [-6.152, -1.776, 2.83], [-7.69, 0.888, 2.83], [-1.538, 6.215, 2.83], [-4.614, 6.215, 2.83], [-4.614, 0.888, 2.83], [-6.152, 3.552, 2.83], [-1.54, 0.88, 4.72], [-3.073, 3.557, 4.73], [-6.154, -1.78, 4.73], [-7.696, 0.884, 4.728], [-1.531, 6.212, 4.737], [-4.607, 6.222, 4.72], [-4.618, 0.891, 4.726], [-6.152, 3.56, 4.728], [-7.7, -0.897, 5.341], [-1.536, 4.44, 5.368], [-4.612, -0.891, 5.334], [-6.164, 1.783, 5.335], [-7.688, 4.439, 5.369], [-3.066, 7.098, 5.357], [-3.072, 1.776, 5.334], [-4.611, 4.454, 5.341], [-3.07, 1.778, 7.216], [-4.611, -0.893, 7.216], [-6.168, 1.786, 7.216], [-7.706, -0.901, 7.226], [-4.61, 4.462, 7.226], [-3.059, 7.094, 7.258], [-1.536, 4.441, 7.285], [-7.689, 4.438, 7.286], [-6.166, -0.006, 7.792], [-4.615, 2.68, 7.792], [-3.068, -0.004, 7.835], [-1.539, 2.656, 7.887], [-6.145, 5.334, 7.888], [-9.224, 5.332, 7.916], [-3.078, 5.323, 7.916], [-7.691, 2.665, 7.929], [-6.182, -0.008, 9.634], [-4.622, 2.695, 9.635], [-3.071, -0.002, 9.701], [-3.089, 5.321, 9.85], [-9.228, 5.342, 9.85], [-1.55, 2.653, 9.817], [-6.148, 5.345, 9.82], [-7.684, 2.662, 9.899], [-6.08, 1.735, 10.274], [-4.639, -0.804, 10.323], [-3.159, 1.758, 10.325], [-7.659, -0.848, 10.415], [-4.632, 4.393, 10.415], [-3.108, 7.122, 10.465], [-1.577, 4.402, 10.554], [-7.677, 4.493, 10.555], [-4.887, 1.044, 12.221], [-7.62, 2.62, 12.755], [-4.648, 3.473, 12.844], [-6.874, -0.38, 12.842], [-2.796, 6.939, 12.855], [-5.799, 6.199, 12.897], [-2.124, 1.912, 12.904], [-2.61, -0.277, 14.743], [-8.157, 0.588, 14.723], [-6.131, 4.1, 14.723], [-3.069, 4.799, 14.741], [-7.232, -2.412, 14.742], [-5.143, 1.187, 14.902], [-7.769, 2.704, 16.637], [-5.742, 6.237, 16.621], [-2.127, 1.847, 16.618], [-2.711, 6.888, 16.624], [-6.808, -0.256, 16.649], [-4.723, 3.352, 16.648], [-2.624, -0.266, 18.475], [-8.226, 0.606, 18.501], [-6.18, 4.148, 18.501], [-5.188, 1.215, 18.488], [-3.131, 4.781, 18.503], [-7.249, -2.35, 18.503], [-7.76, 2.699, 20.368], [-5.74, 6.248, 20.336], [-2.134, 1.839, 20.336], [-2.714, 6.889, 20.328], [-6.742, -0.232, 20.4], [-4.712, 3.283, 20.401]]}}, {"contact_face": "(001)", "contact_strains_percent": [1.0, -4.7], "area_angstrom2": 41.0, "formula": "C45Lu16Si63", "electron_barrier_eV": 1.37, "hole_barrier_eV": 1.76, "interface_energy_J_per_m2": 2.17, "rough_electron_barrier_at_the_opposite_face_eV": 1.85, "k_mesh": [6, 4, 1], "largest_force_eV_per_angstrom": 0.077, "relaxation_settled": true, "thickest_mixed_layer_angstrom": 0.0, "contact_atoms": 32, "contact_atoms_over_3.6_angstrom_from_the_semiconductors": 22, "structure_from_the_learned_potential": {"lattice_angstrom": [[0.0, 5.327, 0.0], [-7.689, -2.664, 0.0], [-0.866, -1.867, 39.147]], "species": ["Lu", "Si", "Lu", "Si", "Lu", "Lu", "Si", "Si", "Si", "C", "C", "C", "C", "C", "Si", "Si", "Si", "Si", "Si", "C", "C", "C", "C", "C", "Si", "Si", "Si", "Si", "Si", "C", "C", "C", "C", "C", "Si", "Si", "Si", "Si", "Si", "C", "C", "C", "C", "C", "Si", "Si", "Si", "Si", "Si", "C", "C", "C", "C", "C", "Si", "Si", "Si", "Si", "Si", "C", "C", "C", "C", "C", "Si", "Si", "Si", "Si", "Si", "C", "C", "C", "C", "C", "Si", "Si", "Si", "Si", "Si", "C", "C", "C", "C", "C", "Si", "Si", "Si", "Si", "Si", "C", "C", "C", "C", "C", "Si", "Si", "Si", "Si", "Si", "Si", "Si", "Lu", "Si", "Lu", "Si", "Si", "Lu", "Lu", "Si", "Si", "Lu", "Lu", "Lu", "Lu", "Si", "Si", "Si", "Si", "Lu", "Lu", "Lu", "Lu", "Si", "Si"], "cartesian_positions_angstrom": [[-3.378, 0.364, -14.711], [-6.146, 1.777, -14.583], [-7.216, -0.932, -14.546], [-2.243, 3.085, -14.542], [-4.462, 2.917, -12.653], [-0.51, 4.466, -12.551], [-1.568, 1.862, -12.466], [-5.79, 0.119, -12.337], [-3.308, 0.21, -12.065], [-1.542, 2.64, -10.53], [-6.128, 0.01, -10.413], [-0.014, 5.295, -10.409], [-4.617, 2.681, -10.341], [-3.099, 0.013, -10.246], [-7.68, -0.931, -9.865], [-6.151, 1.801, -9.796], [-1.525, 4.436, -9.762], [-3.106, 1.823, -9.746], [-4.638, -0.914, -9.713], [-7.691, -0.888, -7.929], [-6.155, 1.77, -7.88], [-1.539, 4.417, -7.877], [-3.063, 1.788, -7.859], [-4.625, -0.883, -7.836], [-1.528, 0.886, -7.263], [-7.682, 0.874, -7.26], [-6.165, -1.782, -7.251], [-4.616, 0.897, -7.239], [-3.08, 3.554, -7.226], [-1.533, 0.885, -5.36], [-6.158, -1.776, -5.351], [-7.689, 0.881, -5.356], [-3.075, 3.554, -5.338], [-4.612, 0.893, -5.344], [-7.69, -0.89, -4.727], [-4.618, -0.887, -4.727], [-6.154, 1.775, -4.728], [-1.533, 4.438, -4.728], [-3.072, 1.774, -4.727], [-7.69, -0.888, -2.836], [-4.614, -0.888, -2.836], [-6.152, 1.776, -2.836], [-1.538, 4.44, -2.836], [-3.076, 1.776, -2.836], [-6.152, 0.0, -2.205], [-3.076, 0.0, -2.205], [-4.614, 2.664, -2.205], [0.0, 0.0, -2.205], [-1.538, 2.664, -2.205], [-6.152, 0.0, -0.312], [-3.076, 0.0, -0.312], [-4.614, 2.664, -0.312], [0.0, 0.0, -0.312], [-1.538, 2.664, -0.312], [-7.69, -0.888, 0.312], [-4.614, -0.888, 0.312], [-6.152, 1.776, 0.312], [-1.538, 4.44, 0.312], [-3.076, 1.776, 0.312], [-7.69, -0.888, 2.199], [-4.614, -0.888, 2.199], [-6.152, 1.776, 2.199], [-1.538, 4.44, 2.199], [-3.076, 1.776, 2.199], [-1.538, 0.888, 2.83], [-6.152, -1.776, 2.83], [-7.69, 0.888, 2.83], [-3.076, 3.552, 2.83], [-4.614, 0.888, 2.83], [-1.537, 0.884, 4.728], [-6.153, -1.773, 4.728], [-7.691, 0.886, 4.734], [-3.07, 3.554, 4.728], [-4.616, 0.895, 4.728], [-7.695, -0.894, 5.352], [-4.61, -0.883, 5.336], [-6.158, 1.782, 5.35], [-1.534, 4.439, 5.362], [-3.071, 1.777, 5.344], [-4.609, -0.881, 7.216], [-3.064, 1.779, 7.232], [-0.012, 1.764, 7.252], [-6.16, 1.783, 7.25], [-1.531, 4.438, 7.271], [-6.155, -0.011, 7.835], [-4.599, 2.672, 7.835], [-3.077, 0.008, 7.869], [-1.538, 2.662, 7.897], [-0.006, 5.329, 7.912], [-6.152, -0.017, 9.703], [-3.075, 0.013, 9.752], [-4.583, 2.673, 9.706], [-1.53, 2.663, 9.822], [-7.685, 2.663, 9.902], [-6.081, 1.751, 10.303], [-4.614, -0.874, 10.388], [-3.083, 1.771, 10.428], [-7.652, -0.845, 10.44], [-1.606, 4.424, 10.51], [-5.43, 1.283, 12.464], [-3.028, 1.419, 12.883], [-0.423, 5.199, 13.0], [-7.23, -0.178, 12.973], [-4.23, 3.972, 13.174], [-6.466, -1.469, 15.024], [-2.546, -0.141, 15.054], [-1.525, 2.57, 15.036], [-5.296, 1.267, 15.149], [-7.03, -0.052, 16.941], [-3.14, 1.284, 16.976], [-0.424, 5.22, 16.949], [-4.262, 3.898, 16.944], [-5.312, 1.219, 18.857], [-1.468, 2.555, 18.87], [-6.42, -1.5, 18.853], [-2.567, -0.168, 18.872], [-7.003, -0.065, 20.748], [-3.152, 1.276, 20.766], [-0.411, 5.205, 20.753], [-4.264, 3.877, 20.768], [-5.314, 1.197, 22.671], [-1.451, 2.54, 22.678], [-6.434, -1.521, 22.664], [-2.539, -0.179, 22.673]]}, "structure_relaxed_in_r2scan": {"lattice_angstrom": [[0.0, 5.327, 0.0], [-7.689, -2.664, 0.0], [-0.854, -1.828, 39.134]], "species": ["Lu", "Si", "Lu", "Si", "Lu", "Lu", "Si", "Si", "Si", "C", "C", "C", "C", "C", "Si", "Si", "Si", "Si", "Si", "C", "C", "C", "C", "C", "Si", "Si", "Si", "Si", "Si", "C", "C", "C", "C", "C", "Si", "Si", "Si", "Si", "Si", "C", "C", "C", "C", "C", "Si", "Si", "Si", "Si", "Si", "C", "C", "C", "C", "C", "Si", "Si", "Si", "Si", "Si", "C", "C", "C", "C", "C", "Si", "Si", "Si", "Si", "Si", "C", "C", "C", "C", "C", "Si", "Si", "Si", "Si", "Si", "C", "C", "C", "C", "C", "Si", "Si", "Si", "Si", "Si", "C", "C", "C", "C", "C", "Si", "Si", "Si", "Si", "Si", "Si", "Si", "Lu", "Si", "Lu", "Si", "Si", "Lu", "Lu", "Si", "Si", "Lu", "Lu", "Lu", "Lu", "Si", "Si", "Si", "Si", "Lu", "Lu", "Lu", "Lu", "Si", "Si"], "cartesian_positions_angstrom": [[-3.452, 0.373, -14.689], [-6.164, 1.775, -14.553], [-7.25, -0.934, -14.541], [-2.253, 3.096, -14.531], [-4.463, 2.91, -12.668], [-0.545, 4.498, -12.525], [-1.589, 1.85, -12.449], [-5.828, 0.071, -12.345], [-3.31, 0.189, -12.055], [-1.535, 2.646, -10.541], [-6.117, 0.014, -10.412], [-0.003, 5.297, -10.401], [-4.608, 2.685, -10.348], [-3.087, 0.017, -10.248], [-7.668, -0.929, -9.862], [-6.141, 1.802, -9.794], [-1.516, 4.439, -9.758], [-3.105, 1.828, -9.744], [-4.628, -0.917, -9.711], [-7.687, -0.881, -7.928], [-6.149, 1.773, -7.878], [-1.537, 4.417, -7.875], [-3.057, 1.792, -7.859], [-4.619, -0.879, -7.836], [-1.524, 0.889, -7.265], [-7.677, 0.879, -7.257], [-6.16, -1.779, -7.253], [-4.614, 0.901, -7.241], [-3.077, 3.555, -7.225], [-1.532, 0.884, -5.36], [-6.156, -1.775, -5.352], [-7.687, 0.881, -5.353], [-3.075, 3.554, -5.337], [-4.61, 0.894, -5.345], [-7.689, -0.89, -4.727], [-4.616, -0.885, -4.727], [-6.152, 1.776, -4.729], [-1.533, 4.438, -4.728], [-3.071, 1.775, -4.727], [-7.69, -0.888, -2.836], [-4.614, -0.888, -2.836], [-6.152, 1.776, -2.836], [-1.538, 4.44, -2.836], [-3.076, 1.776, -2.836], [-6.152, 0.0, -2.205], [-3.076, 0.0, -2.205], [-4.614, 2.664, -2.205], [0.0, 0.0, -2.205], [-1.538, 2.664, -2.205], [-6.152, 0.0, -0.312], [-3.076, 0.0, -0.312], [-4.614, 2.664, -0.312], [0.0, 0.0, -0.312], [-1.538, 2.664, -0.312], [-7.69, -0.888, 0.312], [-4.614, -0.888, 0.312], [-6.152, 1.776, 0.312], [-1.538, 4.44, 0.312], [-3.076, 1.776, 0.312], [-7.69, -0.888, 2.199], [-4.614, -0.888, 2.199], [-6.152, 1.776, 2.199], [-1.538, 4.44, 2.199], [-3.076, 1.776, 2.199], [-1.538, 0.888, 2.83], [-6.152, -1.776, 2.83], [-7.69, 0.888, 2.83], [-3.076, 3.552, 2.83], [-4.614, 0.888, 2.83], [-1.538, 0.882, 4.726], [-6.155, -1.775, 4.725], [-7.69, 0.884, 4.731], [-3.072, 3.553, 4.725], [-4.614, 0.894, 4.726], [-7.696, -0.895, 5.351], [-4.612, -0.885, 5.337], [-6.157, 1.779, 5.349], [-1.534, 4.436, 5.36], [-3.07, 1.778, 5.346], [-4.612, -0.883, 7.214], [-3.066, 1.778, 7.23], [-0.013, 1.765, 7.249], [-6.16, 1.778, 7.245], [-1.535, 4.436, 7.268], [-6.156, -0.014, 7.839], [-4.601, 2.671, 7.834], [-3.081, 0.005, 7.872], [-1.54, 2.66, 7.899], [-0.008, 5.328, 7.905], [-6.157, -0.016, 9.707], [-3.087, 0.009, 9.748], [-4.59, 2.675, 9.702], [-1.535, 2.656, 9.829], [-7.691, 2.665, 9.894], [-6.09, 1.753, 10.294], [-4.622, -0.878, 10.419], [-3.089, 1.762, 10.405], [-7.656, -0.846, 10.421], [-1.623, 4.426, 10.521], [-5.389, 1.3, 12.464], [-3.028, 1.426, 12.883], [-0.422, 5.185, 13.008], [-7.158, -0.178, 13.003], [-4.26, 3.976, 13.182], [-6.466, -1.49, 15.024], [-2.536, -0.176, 15.056], [-1.503, 2.576, 15.023], [-5.282, 1.246, 15.149], [-7.032, -0.043, 16.945], [-3.124, 1.299, 16.953], [-0.443, 5.238, 16.948], [-4.274, 3.908, 16.942], [-5.29, 1.201, 18.838], [-1.456, 2.534, 18.886], [-6.414, -1.519, 18.844], [-2.58, -0.186, 18.89], [-6.995, -0.048, 20.734], [-3.155, 1.295, 20.772], [-0.429, 5.225, 20.75], [-4.283, 3.906, 20.795], [-5.302, 1.186, 22.68], [-1.435, 2.533, 22.677], [-6.444, -1.538, 22.65], [-2.541, -0.186, 22.687]]}}], "notes_on_the_results": {"notes": ["the search could add or remove atoms at the chemical potentials given, as if from a reservoir, and the interface energy includes what that gained; had the two crystals been their only source, with pure elements left over, the same cells would give 2.09 J/m², or less if those elements reacted in turn"]}, "run_times": ["structure search with the learned potential PET-MAD, 5 runs (124 to 187 atoms): 582 to 1,187 s each on 16 vCPUs (AMD EPYC).", "r²SCAN relaxation in our DFT code, 4 runs (124 to 187 atoms): 111 to 460 s each on 16 vCPUs (AMD EPYC, Intel Xeon).", "r²SCAN single point in our DFT code, 4 runs (124 to 187 atoms): 224 to 506 s each on 16 vCPUs (AMD EPYC, Intel Xeon)."]}